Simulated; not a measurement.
{"formula": "MgZn7O8", "space_group": "P3m1", "property": "point defect", "of": {"defect": "O vacancy", "site": ["O", "1b", "1/3", "2/3", 0.8799]}, "method": {"name": "HSE06 supercell at one k-point, with the atoms held where r²SCAN left them after a search in PBEsol, and corrected for its size", "program": "VASP 6.6.1, with our DFT code for the band gap and the permittivities, and pydefect 0.10.1 for the correction", "known_error": "Seven anion vacancies' levels were 0.5 eV from measured ones on average."}, "notes": ["The remaining notes are on the crystal's structure and ground state.", "The gap of an oxide of Zn, Cd, In or tetravalent Sn in r²SCAN is often half the real one."], "caution": "Some of these results are doubtful; see the notes after them.", "structure": {"cell": {"a": 6.478, "c": 5.199}, "sites": [["Mg", "1a", 0, 0, 0], ["Zn", "1b", "1/3", "2/3", 0.4987], ["Zn", "3d", 0.5007, 0.4993, 0.998], ["Zn", "3d", 0.8332, 0.1668, 0.5005], ["O", "1a", 0, 0, 0.3792], ["O", "1b", "1/3", "2/3", 0.8799], ["O", "3d", 0.5001, 0.4999, 0.3796], ["O", "3d", 0.8342, 0.1658, 0.8809]], "relaxed_in": "r²SCAN", "starting_structure": "a calculated one from the Materials Project"}, "values": {"host_band_gap_eV": 2.82, "stable_charges": [2, 0], "further_charges_may_be_stable": true, "transition_levels": [{"charges": "+2/0", "above_valence_band_eV": 1.63, "below_conduction_band_eV": 1.18}]}, "ground_state": {"method": "r²SCAN", "program": "our DFT code", "energy_above_hull_meV_per_atom": 12, "magnetic_order": "none"}, "notes_on_the_results": {"notes": ["Charges from +2 to 0 were calculated, in a supercell of 96 atoms whose images lie 10.4 Å apart. There, at one mean-value k-point, away from Γ, VASP relaxed nine defect structures with PBEsol, and then, with r²SCAN, the best at each charge that the defect held. A relaxation stops, often at its first step in the second functional, once it is predicted to gain under 4 meV more in the first or 8 meV in the second, and that gain is counted. One that runs out of steps may have up to 50 meV left. The size correction (after Kumagai and Oba) uses a static permittivity of 8.2 to 9.1 by axis. Of three sites it is on the one that is lowest at a charge of +2, by 0.25 and 0.59 eV in PBEsol. Its other charges were started only there, and on another site its levels may differ. Of the four sites that O has, only three were calculated.", "VASP then ran HSE06 on three of the defect's structures and on the perfect cell, with the atoms held. Those are the states that were stable in r²SCAN or might become so, and the hybrid hasn't tested any other charge. The valence-band top is the perfect cell's highest level, moved by r²SCAN's step from its k-point to the true top, and the gap of 2.8 eV is HSE06's by our DFT code.", "As the Fermi level rises through the gap, the defect's charge goes from +2 to 0. (+2/0) lies 1.63 eV above the valence-band top and 1.18 eV below the conduction-band bottom. It takes more than one electron at once (negative U), and there the charge +1 lies 0.23 eV higher. No negative state was found to be stable in the gap.", "Counting from the valence-band top, the study from r²SCAN's energies, in the same gap, has (+2/0) at 1.61 eV.", "At a charge of +2, its 4 nearest Zn (at first 1.98 Å away) move about 0.45 Å outwards. At a charge of 0, its 4 nearest Zn (at first 1.98 Å away) move about 0.25 Å inwards.", "No run was made at a negative charge, since the search stops where PBEsol shows no level of the defect's own for more electrons, so such a state isn't ruled out.", "HSE06 often makes so wide a gap too narrow, by a few tenths of an eV or, in the widest, by over 2 eV, so levels may lie further from one edge or both than is given, and one just inside the true gap may be missed."]}, "run_times": {"this_property": ["Our DFT code, r²SCAN single point (16 atoms, 60 k-points): 10 s on 4 vCPUs (Intel Xeon 6975P-C).", "Our DFT code, HSE06 single point (16 atoms, 60 k-points): 25 s on 16 vCPUs (AMD EPYC).", "Our DFT code, r²SCAN single point with band energies (16 atoms, 150 k-points, bands at 4 k-points): 10 s on 4 vCPUs (AMD EPYC).", "Our DFT code, r²SCAN DFPT Γ-point phonons, permittivity and Born charges with their ground state (16 atoms, 150 k-points, further k-points of its own for the field's response): 1.8 min on 16 vCPUs (Intel Xeon).", "pydefect, finite-size charge corrections, 10 runs: 2 to 4 s each on 4 vCPUs, summing to 24 s.", "Its runs, timed or not, include those on the perfect crystal, and the semilocal search for the defect's structures."]}}